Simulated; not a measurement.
{"formula": "LaAuSb", "space_group": "P3m1", "property": "relaxed structure and formation energy", "method": {"name": "r²SCAN+rVV10", "program": "our DFT code"}, "notes": ["A learned potential took the relaxation's first steps, and DFT finished it. No distortion of lower symmetry was looked for, except any that an order of spins or orbitals brings, so the crystal may be unstable against one.", "The values with spin–orbit coupling rest on a further run, with no atom moved. All the others leave it out. In our tests on six compounds, our DFT code and VASP differed by 0.01 eV per atom on average in the coupling's effect on the formation energy.", "The hull is built from a list of measured and predicted phases of these elements, in the same method. Most of those were relaxed by a learned potential and then loosely by DFT, which in a few left the potential's cell as it was.", "In our tests the cohesive energies of 22 transition metals missed by 0.4 eV per atom on average, and a compound carries its elements' errors in proportion.", "The states at the Fermi level are averaged over about 0.1 eV.", "The formation energy is relative to double hcp La, fcc Au and rhombohedral Sb."], "values": {"formation_energy_eV_per_atom": -1.046, "energy_above_hull_meV_per_atom": 66, "cohesive_energy_eV_per_atom": 4.66, "band_gap_eV": 0.0, "states_at_fermi_level_per_eV_per_atom": 0.58, "unenhanced_sommerfeld_coefficient_mJ_per_K2_per_mol_of_atoms": 1.37, "density_g_per_cm3": 9.46, "volume_Å3_per_atom": 26.78, "magnetic_order": "none", "formation_energy_with_spin_orbit_eV_per_atom": -1.062, "band_gap_with_spin_orbit_eV": 0.0, "states_at_fermi_level_with_spin_orbit_per_eV_per_atom": 0.57, "dimensions_of_bonding": 3, "is_polar": true, "nearest_neighbours_Å": {"Au–Sb": 2.72, "La–Au": 3.17}, "neighbours": {"La": "6 Au (3 at 3.17 and 3 at 3.76 Å) and 6 Sb (3 at 3.35 and 3 at 3.55 Å)", "Au": "3 Sb at 2.72 Å and 6 La (3 at 3.17 and 3 at 3.76 Å)", "Sb": "3 Au at 2.72 Å and 6 La (3 at 3.35 and 3 at 3.55 Å)"}, "lowest_mixture_of_other_formulas": [{"formula": "La3Au2Sb3", "space_group": "P6_3/mmc", "share_of_atoms": 0.591, "formation_energy_eV_per_atom": -1.217, "structure_is_by_analogy": true}, {"formula": "La3Au3Sb4", "space_group": "I-43d", "share_of_atoms": 0.279, "formation_energy_eV_per_atom": -1.086, "structure_is_from": "the Materials Project"}, {"formula": "La14Au51", "space_group": "P-6", "share_of_atoms": 0.13, "formation_energy_eV_per_atom": -0.695, "structure_is_from": "the Materials Project"}], "energy_above_that_mixture_meV_per_atom": 66}, "measured": ["Measured on LaSbAu (P63/mmc): volume 26.13 Å³/atom (295 K, diffraction)."], "structure": {"cell": {"a": 4.582, "c": 4.42}, "sites": [["La", "1a", 0, 0, 0], ["Au", "1b", "1/3", "2/3", 0.3954], ["Sb", "1c", "2/3", "1/3", 0.5363]], "relaxed_in": "r²SCAN+rVV10", "before_relaxation": {"source": "a calculated one from the Alexandria database", "space_group": "P3m1", "cell": {"a": 4.638, "c": 4.409}, "sites": [["La", "1a", 0, 0, 0], ["Au", "1b", "1/3", "2/3", 0.3939], ["Sb", "1c", "2/3", "1/3", 0.5364]]}}, "notes_on_the_results": {"notes": ["Another structure of this formula, a measured one (COD 4123309) in space group P6_3/mmc, lies 62 meV per atom below the crystal. That structure has a formation energy of −1.109 eV per atom and 26.6 Å³ per atom, and is listed with 12 atoms in its primitive cell. On its own mesh of k-points, that structure's gap is zero in r²SCAN+rVV10.", "No lower state came from starting with parallel or opposed spins."], "on_the_method": {"known_error": "On compounds with a large volume per atom in our tests, it missed measured formation enthalpies by 0.06 eV per atom and volumes by 1.7% on average. Its competing phases and elements may have used any of our builds. Put on one zero, their energies agreed within 0.13 meV per atom in nine of ten, but about one magnetic run in fifty ended in another state."}}, "run_times": {"relaxation_and_ground_state": ["The learned potential PET-MAD, first guess at the structure, which DFT may not use (3 atoms): 13 s on 4 vCPUs (Intel Xeon).", "Our DFT code, r²SCAN+rVV10 single point, 7 runs: from 6 s (3 atoms, 8×8×8 k-mesh, light settings) to 13 s (3 atoms, 486 k-points, spin-polarised, light settings) on 4 vCPUs, summing to 65 s.", "Our DFT code, r²SCAN+rVV10 single point, 2 runs (6 atoms, 256 k-points, spin-polarised, light settings): 12 to 15 s each on 16 vCPUs (Intel Xeon).", "Our DFT code, r²SCAN+rVV10 relaxation (3 atoms, 576 k-points, 6 steps): 12 s on 4 vCPUs (Intel Xeon).", "Our DFT code, r²SCAN+rVV10 relaxation (3 atoms, 15×15×15 k-mesh, 4 steps): 13 s on 16 vCPUs (Intel Xeon).", "Our DFT code, r²SCAN+rVV10 single point with band energies (3 atoms, 675 k-points, bands at 327 k-points): 14 s on 4 vCPUs (Intel Xeon).", "Our DFT code, r²SCAN+rVV10 single point with density of states (3 atoms, 13×13×13 k-mesh): 21 s on 4 vCPUs (Intel Xeon).", "Our DFT code, r²SCAN+rVV10+SOC single point with density of states (3 atoms, 13×13×13 k-mesh): 33 s on 16 vCPUs (Intel Xeon).", "Together these used 28 vCPU-minutes."]}}